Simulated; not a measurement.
{"material": "amorphous Zn₆₈In₁₄Ga₉Sn₉ oxide", "family": "amorphous oxide semiconductors", "design": {"base": "Zn", "second": "Sn", "second_percent": 9, "third": "Ga", "third_percent": 9, "fourth": "In", "fourth_percent": 14}, "nominal_atomic_percent": {"Ga": 4.08, "In": 6.35, "O": 54.65, "Sn": 4.08, "Zn": 30.84}, "method": "The learned potential PET-MAD-S 1.6 cooled 6 melts of about 97 atoms (starting temperature 2300 to 2800 K) at 51 to 63 K/ps, with its pressure corrected to DFT's, to 45% of their starting temperature, and then to 300 K in a few ps. r²SCAN+rVV10 then relaxed each glass's atoms and volume at 0 K. Springs kept the hot anions from pairing. So fast a quench leaves more disorder than a real glass has, and the composition may really crystallise or unmix. VASP then calculated the cells in r²SCAN+rVV10 at one k-point, without spin. A cell counts as relaxed if no force is over 0.15 eV/Å. A learned potential proposes how the ions follow a strain or a field, and directions in which it slides are pinned. That can leave one cell's modulus a fifth too high. The moduli are Voigt's averages, an upper bound. Neighbours are counted within 1.32 times the cation's usual distance to its three nearest anions, and their means are over the cations. The mean bond length averages each kind of bond's median. The formation energy is from the elements' crystals and molecules, whose runs had their own cutoff and k-meshes, with no correction. The electrons' responses are plain r²SCAN's. ε∞ is from our DFT code, by perturbation theory on a 3×3×3 mesh, with the cells as VASP had relaxed them. The ions' part of κ is VASP's, with Born charges from a finite field at one k-point. The spectrum is VASP's, of independent electrons on a 3×3×3 mesh, with the empty bands raised by HSE06's shift. Tauc's line is fitted where α is 30,000 to 200,000 per cm, and no gap is given where it ends well below the cells' lowest transitions. The index is at 633 nm, from our DFT code's ε∞, with that spectrum's dispersion.", "check_against_measurements": {"summary": "Against measurements on dense films and bulk glasses of oxides and oxynitrides, this method's mean error, and its root-mean-square error in a change, were: density 1% low and 5% (45 cases); Young's modulus 18% low and 21% (29 cases); index 1% high and 3% (34 cases); dielectric constant κ 3% low and 37% (76 cases); Tauc gap 13% low and 23% (31 cases, and 1 with no value). Over amorphous materials of all sorts, they were 1% high and 2% for 50 bond lengths, and 1% high and 13% for 53 coordination numbers. No formation energy or thermal conductivity was compared. Those cases had ε∞ from VASP's finite field at one k-point, so the index and κ with our DFT code's ε∞ haven't been compared with measurements.", "properties": {"density": {"bar": "met", "least_change_taken_as_resolved": "12%"}, "Young's modulus": {"bar": "missed, with an error in a change of 21% (23% among films), against a bar of 11% and 64% for predicting no change", "least_change_taken_as_resolved": "26%"}, "refractive index": {"bar": "missed, with an error in a change of 4.1% among films, against a bar of 3.5% and 19% for predicting no change", "least_change_taken_as_resolved": "7%"}, "dielectric constant κ": {"bar": "missed, with an error in a change of 37% (45% among films), against a bar of 15% and 90% for predicting no change", "least_change_taken_as_resolved": "57%"}, "mean bond length": {"bar": "missed, with an error in a change of 2.7% among films, against a bar of 2% and 22% for predicting no change", "least_change_taken_as_resolved": "4%"}, "mean coordination number": {"bar": "missed, with an error in a change of 13% (15% among films), against a bar of 10% and 69% for predicting no change", "least_change_taken_as_resolved": "17%"}}}, "density_g_per_cm3": {"mean": 5.886, "standard_error": 0.027, "cells": 6}, "youngs_modulus_gpa": {"mean": 100.131, "standard_error": 3.017, "cells": 6}, "refractive_index": {"mean": 2.143, "standard_error": 0.008, "cells": 4}, "static_dielectric_constant": {"mean": 13.542, "standard_error": 0.672, "cells": 4}, "mean_coordination": {"mean": 4.5, "standard_error": 0.019, "cells": 6}, "mean_bond_length_angstrom": {"mean": 2.015, "standard_error": 0.002, "cells": 6}, "formation_energy_ev_per_atom": {"mean": -1.655, "standard_error": 0.006, "cells": 6}, "reuss_lower_bound_on_youngs_modulus_gpa": 91.301, "neighbours": {"Ga": {"O": {"number": 4.25, "median_distance_angstrom": 1.873}}, "In": {"O": {"number": 5.389, "median_distance_angstrom": 2.159}}, "O": {"Ga": {"number": 0.321, "median_distance_angstrom": 1.873}, "In": {"number": 0.61, "median_distance_angstrom": 2.159}, "Sn": {"number": 0.431, "median_distance_angstrom": 2.068}, "Zn": {"number": 2.374, "median_distance_angstrom": 1.988}}, "Sn": {"O": {"number": 5.708, "median_distance_angstrom": 2.068}}, "Zn": {"O": {"number": 4.194, "median_distance_angstrom": 1.988}}}, "notes_on_the_results": {"remarks": ["HSE06's highest filled and lowest empty levels at Γ, which may be a defect's, lie 2.24, 2.38, 2.21, 2.39 eV apart in the cells. It puts the six levels on each side of the gap 1.24 eV further apart, on average, than r²SCAN does.", "No Tauc gap is given, since the fitted line ends below the cells' lowest transitions.", "The cells' own indices are 2.162, 2.123, 2.149, 2.138, and those cells' mean density is 5.895 g/cm³."]}, "run_times": ["r²SCAN response to a field in our DFT code, 4 runs (97 atoms): 25 to 33 s each on one H100."]}